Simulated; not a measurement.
{"formula": "LiBr3", "space_group": "R-3m", "property": "Bader charges", "method": {"name": "r²SCAN+rVV10, with Bader's analysis of the density", "program": "our DFT code", "known_error": "In our tests on over 100 crystals, our DFT code's and VASP's mean charges of an element differed by 0.01 e in the median, and by about 0.3 e at most, in perchlorates, where our DFT code's match a calculation with all the electrons."}, "notes": ["Sites are numbered by element in the order of the structure's list, and are given only where an element's atoms differ by 0.05 e or more.", "A Bader charge is not an oxidation state: in a salt it's usually smaller, and in an alloy it also counts how the atoms share the space.", "Our own script averages the atoms' charges, and gives any maximum of the density on a bond between two like atoms of a non-metal or metalloid to those atoms.", "The remaining notes are on the crystal's structure and ground state.", "The gap of a halide in r²SCAN+rVV10 is typically 25 to 35% too narrow, by our tests."], "values": {"mean_charges_e": {"Li": 0.91, "Br": -0.3}, "charges_of_unlike_sites_e": {"Br1": 0.06, "Br2": -0.48}, "mean_basin_volumes_Å3": {"Li": 3.8, "Br": 35.5}}, "structure": {"cell": {"a": 4.036, "c": 23.472}, "sites": [["Li", "3a", 0, 0, 0], ["Br", "3b", 0, 0, 0.5], ["Br", "6c", 0, 0, 0.3915]], "relaxed_in": "r²SCAN+rVV10", "starting_structure": "a calculated one from the Open Quantum Materials Database"}, "ground_state": {"method": "r²SCAN+rVV10", "program": "our DFT code", "energy_above_hull_meV_per_atom": 40, "magnetic_order": "none"}, "notes_on_the_results": {"notes": ["The remaining notes are on the crystal's structure and ground state.", "An estimate puts this formula's other structure higher. It rests on a stored DFT result in our DFT code's r²SCAN, shifted by a fit to the scale of our DFT code's r²SCAN+rVV10. Only the shift depends on a structure that a learned potential relaxed."]}, "run_times": {"this_property": ["Our DFT code, r²SCAN+rVV10 single point with Bader charges (4 atoms, 392 k-points): 6 s on 4 vCPUs (Intel Xeon)."]}}